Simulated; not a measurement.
{"formula": "BaZrO3", "space_group": "Pm-3m", "property": "the elastic constants, and the bulk, shear and Young's moduli", "method": {"name": "small strains, starting from the crystal as relaxed in BEEF-vdW", "program": "VASP 6.6.1", "run_in": "BEEF-vdW", "as_run": ["VASP strained the relaxed crystal, in BEEF-vdW."], "in_general": "The cell is strained slightly along each independent direction, its atoms are relaxed, and the elastic constants are read from the stresses, in the ground state's own method and magnetic order. The moduli are Hill's means for a dense polycrystal at 0 K. They say how a perfect crystal gives at first, and nothing of when it yields or breaks. Our DFT code, VASP or ABINIT gives the forces and stresses, and our own scripts fit the constants to them. Outside our DFT code they also relax the atoms, and they correct VASP's stress for its cutoff."}, "notes": ["VASP strained the relaxed crystal, in BEEF-vdW."], "structure": {"cell": {"a": 4.239}, "sites": [["Ba", "1a", 0, 0, 0], ["Zr", "1b", 0.5, 0.5, 0.5], ["O", "3c", 0, 0.5, 0.5]], "relaxed_in": "BEEF-vdW", "starting_structure": "a measured one from the Crystallography Open Database"}, "values": {"bulk_modulus_in_GPa": 147, "shear_modulus_in_GPa": 92, "Young's_modulus_in_GPa": 229}, "notes_on_the_results": {"notes": ["Elastic constants in GPa (atoms relaxed under strains of about 1%): C₁₁ = 284, C₁₂ = 77.8, C₄₄ = 85.9.", "A polycrystal, by Hill's mean: bulk modulus 147 GPa, shear modulus 92.4 GPa, Young's modulus 229 GPa, Poisson's ratio 0.24."]}, "run_times": {"this_calculation": ["The learned potential PET-OMat, finite-difference Hessian to precondition DFT's relaxation, 2 runs (5 atoms): 1 to 2 s each on 4 vCPUs (AMD EPYC).", "VASP, BEEF-vdW relaxation in a fixed cell for the elastic constants, 2 runs (5 atoms, 256 k-points, 1 step): 58 to 59 s each on 16 vCPUs (AMD EPYC).", "Together these used 31 vCPU-minutes."]}}